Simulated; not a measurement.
{"formula": "Tb16B4Br23", "space_group": "C2/m", "property": "band gap", "method": {"name": "HSE06, without phonons or spin–orbit coupling", "program": "our DFT code", "known_error": "In our tests HSE06 and r²SCAN disagreed on which magnets are half-metals, as on Co₂MnSi and Co₂FeSi, and we have no test of one spin's gap against measurement."}, "notes": ["HSE06 exaggerates a metal's splitting of the spins, and can make a half-metal of one that really has no such gap, or no moments.", "The calculation keeps the crystal's symmetry, so it could miss a gap that needs orbitals or charges to order, or atoms to pair.", "The remaining notes are on the crystal's structure and ground state.", "Tb is calculated as trivalent, with its 4f electrons held in the core, so their moment and levels are left out. Its PAW file is pslibrary's, regenerated with an added f projector that was set by agreement with VASP.", "Without a U, r²SCAN+rVV10 can turn an insulating oxide or halide with moments into a metal.", "r²SCAN+rVV10 can give a metal moments that are too large, or that the real one lacks, and can choose the wrong order."], "caution": "The crystal's structure or ground state is in some doubt; see the notes after the results.", "structure": {"cell": {"a": 17.463, "b": 11.994, "c": 11.891, "beta": 104.07}, "sites": [["Tb", "4i", 0.1859, 0, 0.7249], ["Tb", "4i", 0.4947, 0, 0.8479], ["Tb", "8j", 0.0007, 0.1918, 0.8463], ["Tb", "8j", 0.1499, 0.3496, 0.0625], ["Tb", "8j", 0.1624, 0.3513, 0.3744], ["B", "4g", 0, 0.3292, 0], ["B", "4i", 0.332, 0, 0.7705], ["Br", "2a", 0, 0, 0], ["Br", "4i", 0.0096, 0, 0.6836], ["Br", "4i", 0.3303, 0, 0.1163], ["Br", "4i", 0.3341, 0, 0.4432], ["Br", "8j", 0.0051, 0.3347, 0.6603], ["Br", "8j", 0.1662, 0.1616, 0.225], ["Br", "8j", 0.1677, 0.1704, 0.5552], ["Br", "8j", 0.1711, 0.168, 0.8945]], "relaxed_in": "r²SCAN+rVV10", "starting_structure": "a measured one from the Crystallography Open Database"}, "values": {"band_gap_eV": 0.0, "gap_of_one_spin_eV": 0.31}, "ground_state": {"method": "r²SCAN+rVV10", "program": "our DFT code", "energy_above_hull_meV_per_atom": 1, "band_gap_eV": 0.0, "magnetic_order_without_4f_moments": "ferromagnetic", "kind_of_order_is_decided_in_this_method": false}, "notes_on_the_results": {"notes": ["The valence and conduction bands overlap, by at least 0.10 eV.", "It is a half-metal in HSE06: the majority spin has a gap of 0.31 eV, with the Fermi level about 0.2 eV above the gap's lower edge.", "In r²SCAN+rVV10 it is a half-metal too.", "The remaining notes are on the crystal's structure and ground state.", "The magnetic order is undecided, since a rougher run with opposed spins, which are slight within the atomic spheres, ended near or below parallel spins and wasn't followed up."]}, "run_times": {"this_property": ["Our DFT code, HSE06 single point with band energies (43 atoms, 4 k-points, bands at 7 k-points, spin-polarised): 33 min on 32 vCPUs (Intel Xeon)."]}}